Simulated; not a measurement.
{"formula": "K4Pa3NpO12", "space_group": "Im-3m", "property": "refractive index and optical absorption", "method": {"name": "r²SCAN by independent particles, moved to HSE06's gap, without excitons, local fields, phonons or spin–orbit coupling", "program": "dft", "known_error": "We have no test on magnets, and in our tests on 54 other crystals with direct gaps over 1.2 eV, it missed the refractive index measured below the gap by 3% on average."}, "notes": ["Spin–orbit coupling, which is left out, splits a partly filled f shell, and may change the gap and this spectrum markedly.", "The onsets share the error of HSE06's gap. We have no test on such magnets, and in our tests on four magnetic dioxides of actinides HSE06 missed the measured gap by 0.3 eV on average.", "The remaining notes are on the crystal's structure and ground state.", "Few compounds of Pa have been made, so a missing competing phase is likelier than usual.", "A partly filled 5f shell has several states in r²SCAN, and a calculation can end in one that is up to 0.1 eV per atom above the lowest, with another gap and another ranking of the magnetic orders.", "The ground state's moments on neptunium are the spins alone, without the orbital moments that spin–orbit coupling brings. The real moments on neptunium, and their order, may be quite different, or they may vanish.", "r²SCAN puts the filled 5f levels of neptunium too high and the empty ones too low, so the real gap may be much wider than r²SCAN's, as it was by 1.5 to 2 eV in our tests of three dioxides.", "With spin–orbit coupling a gap in r²SCAN is usually too narrow, so it needn't be nearer the real one than the gap without.", "r²SCAN can choose the wrong magnetic order, or give one to a crystal that really has none."], "caution": "Some of these results are doubtful; see the notes after them.", "structure": {"cell": {"a": 8.674}, "sites": [["K", "8c", 0.25, 0.25, 0.25], ["Pa", "6b", 0, 0.5, 0.5], ["Np", "2a", 0, 0, 0], ["O", "12d", 0.25, 0, 0.5], ["O", "12e", 0.248, 0, 0]], "relaxed_in": "r²SCAN", "starting_structure": "a calculated one from the Alexandria database"}, "values": {"refractive_index_at_long_wavelengths": 1.94, "electronic_permittivity": 3.75, "refractive_index_at_589_nm": 1.98, "abbe_number": 33, "onset_of_direct_absorption_at_1_per_μm_eV": 4.33, "onset_above_band_gap_eV": 1.12, "onset_of_direct_absorption_at_10_per_μm_eV": 5.14, "direct_absorption_at_589_nm_per_μm": 0, "efficiency_of_an_ideal_solar_cell_0.5_μm_thick_by_direct_absorption_percent": 0.1}, "ground_state": {"method": "r²SCAN", "program": "dft", "energy_above_hull_meV_per_atom": 11, "magnetic_order": "antiferromagnetic"}, "notes_on_the_results": {"notes": ["Every transition is moved up by 1.97 eV, which makes the least direct gap 3.21 eV, as in HSE06. That is also its band gap. The calculated cell, of 40 atoms, is nearly 8 copies of a smaller one, whose bands it folds together, so the least direct gap here may be an indirect gap of that smaller cell.", "The transition across r²SCAN's least direct gap is forbidden or nearly so: its Kane energy 2|p|²/m is under 0.01 eV. No transition at that point up to 3.0 eV higher has a mean Kane energy of 1 eV.", "Direct absorption that is under 1 per μm, but can still matter in a thick piece, begins at the least direct gap of 3.21 eV.", "Some polarisation reaches 1 per μm at 3.94 eV, but from 4.01 to 4.30 eV none does, and only at 4.36 eV do they all. In between, the strongest absorption falls back to 0.02 per μm, at 4.06 eV.", "Up to 10 eV, the mean ε₂, smoothed by 0.1 eV, has peaks of 3.6 at 7.0 eV and 7.3 at 8.2 eV.", "The shift exceeds the gap that it corrects, so the strength of the absorption near the edge is uncertain. Where that absorption is strong, the index is uncertain too, even at long wavelengths. In a magnet one shift for all transitions is crude, and those within an ion's own shell, which colour many such crystals, are missing. Its magnetic order, with its orbitals, has less symmetry than the given structure, and so adds to any difference between polarisations. Domains, or warmth, would average that part out. With Pa and Np, spin–orbit coupling could lower the edge by anything from almost nothing to about 1.2 eV, and no value from this spectrum is corrected for that. If p, d or f levels of Pa and Np form a band edge, spin–orbit coupling mixes them, which can brighten a weak or forbidden transition, though not one that parity forbids, and can shrink the spread between polarisations. r²SCAN misplaces the f levels of Pa and Np, so the transitions from or to them are unreliable.", "The order of its spins splits polarisations that the given structure makes alike, so the spread of the onsets is unsure, and the birefringence may owe something to that order.", "A weaker band lies below the main absorption, and the onset at 1 per μm may be either's.", "The remaining notes are on the crystal's structure and ground state.", "The spins lie 7.5 Å or more apart and hardly couple, so they would be paramagnetic at all but the lowest temperatures.", "A distortion to a lower symmetry strains the crystal by up to 0.2% and shifts atoms by up to 0.02 Å, which is averaged out in the structure that is given.", "The ground state's band edges weren't searched for again with spin–orbit coupling, so its gap with that may be too wide."]}, "run_times": {"this_property": ["HSE06 single point with band energies, 2 runs (40 atoms, 16 k-points, bands at 5 k-points, spin-polarised): 33 to 66 min each on 32 vCPUs (Intel Xeon).", "PBEsol+U single point, 2 runs (40 atoms, 4 k-points, spin-polarised): 64 s to 1.8 min each on 4 vCPUs (Intel Xeon).", "PBEsol+U single point (40 atoms, 4 k-points, spin-polarised): 2.2 min on 16 vCPUs (Intel Xeon).", "PBEsol+U search for the lowest filling of the orbitals (40 atoms, 4 k-points, spin-polarised, light settings): 9.1 min on 4 vCPUs (Intel Xeon).", "r²SCAN single point with independent-particle optics, 2 runs (40 atoms, 60 k-points, spin-polarised): 2.1 min (1 k-point for the optics, 149 empty bands) and 2.5 h (229 empty bands, k·p interpolation between the k-points) on 16 vCPUs (Intel Xeon).", "Together these used 96 vCPU-hours."]}}